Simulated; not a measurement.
{"formula": "CaScAlSiO6", "space_group": "C2", "property": "electric field gradients and quadrupole couplings", "method": {"name": "r²SCAN", "program": "dft", "known_error": "In our tests on 74 crystals, 83 quadrupole couplings of various elements lay typically 10% from the measured ones, and within 25% four times in five, though small ones can be far off."}, "notes": ["The gradients are for atoms at rest. Vzz is the tensor's principal value of largest size. A coupling is the size of eQVzz/h, for the isotope's tabulated quadrupole moment Q (Stone, IAEA, INDC(NDS)-0833, 2021). A site's number counts its element's sites in the structure's order.", "The remaining notes are on the crystal's structure and ground state.", "The gap in r²SCAN is typically 20 to 30% too narrow, by our tests."], "caution": "Some of these results are doubtful; see the notes after them.", "values": {"sites": {"Ca1": {"Vzz_1e21_V_per_m2": 4.6, "asymmetry": 1.0, "isotope": "43Ca", "quadrupole_coupling_size_MHz": 4.54, "highest_NQR_line_MHz": 0.868}, "Ca2": {"Vzz_1e21_V_per_m2": 3.56, "asymmetry": 0.04, "isotope": "43Ca", "quadrupole_coupling_size_MHz": 3.51, "highest_NQR_line_MHz": 0.752}, "Sc1": {"Vzz_1e21_V_per_m2": -3.46, "asymmetry": 0.04, "isotope": "45Sc", "quadrupole_coupling_size_MHz": 18.4, "highest_NQR_line_MHz": 3.94}, "Sc2": {"Vzz_1e21_V_per_m2": 4.12, "asymmetry": 0.01, "isotope": "45Sc", "quadrupole_coupling_size_MHz": 21.9, "highest_NQR_line_MHz": 4.7}, "Al": {"Vzz_1e21_V_per_m2": -2.51, "asymmetry": 0.43, "Vzz_axis": "at 24° to its shortest bond (to O)", "isotope": "27Al", "quadrupole_coupling_size_MHz": 8.89, "highest_NQR_line_MHz": 2.58}, "Si": {"Vzz_1e21_V_per_m2": -1.75, "asymmetry": 0.39}, "O1": {"Vzz_1e21_V_per_m2": 1.89, "asymmetry": 0.66, "isotope": "17O", "quadrupole_coupling_size_MHz": 1.17, "highest_NQR_line_MHz": 0.328}, "O2": {"Vzz_1e21_V_per_m2": 4.86, "asymmetry": 0.27, "isotope": "17O", "quadrupole_coupling_size_MHz": 3.01, "highest_NQR_line_MHz": 0.89}, "O3": {"Vzz_1e21_V_per_m2": 1.79, "asymmetry": 0.32, "isotope": "17O", "quadrupole_coupling_size_MHz": 1.11, "highest_NQR_line_MHz": 0.326}, "O4": {"Vzz_1e21_V_per_m2": 4.7, "asymmetry": 0.08, "isotope": "17O", "quadrupole_coupling_size_MHz": 2.91, "highest_NQR_line_MHz": 0.871}, "O5": {"Vzz_1e21_V_per_m2": 5.78, "asymmetry": 0.24, "isotope": "17O", "quadrupole_coupling_size_MHz": 3.58, "highest_NQR_line_MHz": 1.06}, "O6": {"Vzz_1e21_V_per_m2": 5.92, "asymmetry": 0.17, "isotope": "17O", "quadrupole_coupling_size_MHz": 3.67, "highest_NQR_line_MHz": 1.09}}}, "structure": {"cell": {"a": 9.913, "b": 8.987, "c": 5.466, "beta": 106.07}, "sites": [["Ca", "2a", 0, 0, 0], ["Ca", "2b", 0, 0.3779, 0.5], ["Sc", "2a", 0, 0.5903, 0], ["Sc", "2b", 0, 0.7828, 0.5], ["Al", "4c", 0.2109, 0.094, 0.5172], ["Si", "4c", 0.2071, 0.2777, 0.0146], ["O", "4c", 0.1062, 0.5935, 0.3822], ["O", "4c", 0.121, 0.7755, 0.8963], ["O", "4c", 0.1291, 0.9283, 0.4081], ["O", "4c", 0.1386, 0.4386, 0.9254], ["O", "4c", 0.146, 0.1709, 0.7626], ["O", "4c", 0.1475, 0.2117, 0.2439]], "relaxed_in": "r²SCAN", "starting_structure": "a calculated one from the Alexandria database"}, "ground_state": {"method": "r²SCAN", "program": "dft", "energy_above_hull_meV_per_atom": 12, "magnetic_order": "none"}, "notes_on_the_results": {"notes": ["By Löwdin's projections, Al's p orbital along the axis of Vzz holds 0.43 electrons, and the two across it 0.41 each on average. These counts move charge from anions to cations, so they compare only between sites with like neighbours, and to about 0.03 electron. In our tests an imbalance of under 0.2 electron followed the gradient poorly.", "Where the asymmetry is near 1, Vzz's sign and axis say little."]}, "run_times": {"this_property": ["r²SCAN single point with electric field gradients (20 atoms, 168 k-points): 6 s on 16 vCPUs (AMD EPYC).", "r²SCAN single point (20 atoms, 168 k-points): 13 s on 16 vCPUs (AMD EPYC).", "Together these used 5.1 vCPU-minutes."]}}